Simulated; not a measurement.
{"formula": "CaAl2Si2O7(OH)2·H2O", "space_group": "Cmcm", "property": "the elastic constants, and the bulk, shear and Young's moduli", "method": {"name": "small strains, starting from the crystal as relaxed in r²SCAN+D4", "program": "our DFT code", "run_in": "r²SCAN+D4", "as_run": ["Our DFT code strained the relaxed crystal, in r²SCAN+D4."], "in_general": "The cell is strained slightly along each independent direction, its atoms are relaxed, and the elastic constants are read from the stresses, in the ground state's own method and magnetic order. The moduli are Hill's means for a dense polycrystal at 0 K. They say how a perfect crystal gives at first, and nothing of when it yields or breaks. Our DFT code, VASP or ABINIT gives the forces and stresses, and our own scripts fit the constants to them. Outside our DFT code they also relax the atoms, and they correct VASP's stress for its cutoff."}, "notes": ["Our DFT code strained the relaxed crystal, in r²SCAN+D4."], "caution": "Some of these results are doubtful; see the notes after them.", "values": {"bulk_modulus_in_GPa": null, "shear_modulus_in_GPa": null, "Young's_modulus_in_GPa": null}, "structure": {"cell": {"a": 5.803, "b": 8.796, "c": 13.107}, "sites": [["Ca", "4c", 0, 0.1657, 0.25], ["Al", "8d", 0.25, 0.25, 0], ["H", "8f", 0, 0.034, 0.5647], ["H", "8f", 0, 0.165, 0.688], ["Si", "8f", 0, 0.4826, 0.6328], ["O", "4c", 0, 0.4494, 0.25], ["O", "4c", 0, 0.8957, 0.25], ["O", "8f", 0, 0.1421, 0.5522], ["O", "8f", 0, 0.3603, 0.0648], ["O", "16h", 0.2299, 0.3817, 0.6156]], "relaxed_in": "r²SCAN+D4", "starting_structure": "a measured one from the Crystallography Open Database"}, "notes_on_the_results": {"notes": ["Stiffness: a strain of about 1% moves atoms by up to 0.26 Å, too far for the stresses to be taken as linear in it, so there are no reliable elastic constants. The crystal is very soft along that motion, or unstable. Atoms of the site O2 move furthest, one of them roughly along a, under the strain ε₃ = −1%, ε₆ = +1.5% (x along a and y in the plane of a and b).", "A linear fit to the stresses all the same gives, in GPa, C₁₁ = 244, C₁₂ = 64.4, C₁₃ = 67.2, C₂₂ = 241, C₂₃ = 80.7, C₃₃ = 302, C₄₄ = 62.5, C₅₅ = 66.3, C₆₆ = −37.4 (atoms relaxed under strains of about 1%, x along a and y in the plane of a and b). By those the crystal would be mechanically unstable. These numbers may be far off, and don't count as results."]}, "run_times": {"this_calculation": ["Our DFT code, r²SCAN+D4 relaxation in a fixed cell for the elastic constants, 7 runs (38 atoms, 64 k-points): from 12 s (2 steps) to 88 s (6 steps) on 16 vCPUs, summing to 4.3 min."]}}